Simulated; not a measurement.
{"formula": "KOs2O6", "space_group": "Fd-3m", "property": "magnetic moments under pressure", "method": {"name": "r²SCAN, from cells of slightly less and more volume with the shape and atoms relaxed, at 0 K", "program": "dft", "known_error": "In our tests of r²SCAN on three strongly magnetic metals, the net moment's fall with pressure was within 12% of the measured one in two of them, but three times too small in YFe₂, and in 29 crystals whose d ln m/d ln V was 1 or more, another meta-GGA found no magnetic order in half, and typically differed by a factor of two in the rest."}, "notes": ["The values leave out spin–orbit coupling.", "The remaining notes are on the crystal's structure and ground state.", "A real form can lie above another if it is made at high pressure or temperature. DFT can also misrank two forms, as r²SCAN puts rutile above anatase, and hcp Co above bcc.", "Without a U, r²SCAN can turn an insulating oxide or halide with moments into a metal.", "The magnetic orders were compared without spin–orbit coupling, which is strong on Os, and can change which is lowest.", "r²SCAN can give a metal moments that are too large, or that the real one lacks, and can choose the wrong order."], "caution": "Some of these results are doubtful; see the notes after them.", "structure": {"origin_choice": 2, "cell": {"a": 10.088}, "sites": [["K", "8a", 0.125, 0.125, 0.125], ["Os", "16d", 0.5, 0.5, 0.5], ["O", "48f", 0.433, 0.125, 0.125]], "relaxed_in": "r²SCAN", "starting_structure": "a measured one from the Crystallography Open Database"}, "values": {"log_moment_slope_with_log_volume": 1.27, "hydrostatic_bulk_modulus_GPa": 131}, "measured": ["Measured: bulk modulus 154 GPa (295 K, synchrotron powder XRD in a diamond anvil cell to 32.5 GPa)."], "ground_state": {"method": "r²SCAN", "program": "dft", "energy_above_hull_meV_per_atom": 20, "magnetic_order": "antiferromagnetic"}, "notes_on_the_results": {"notes": ["With 2% less and more volume (steps of 0.02 in ln V), and the shape and atoms relaxed, in the same magnetic order, the pressure changes by +2.70 and −2.55 GPa, which is a bulk modulus of 131 GPa.", "The integral of the spin density's size, which is 0.27 μB per atom, changes by −2.50% when squeezed and by +2.58% when stretched, so d ln m/d ln V is 1.27.", "Its elastic constants didn't settle whether the structure is mechanically stable, and these results are for it with its symmetry kept.", "The remaining notes are on the crystal's structure and ground state.", "The crystal lies 20 meV per atom above another structure of this formula, one from the Materials Project in space group P-1.", "In its magnetic order, a distortion shifts atoms by up to 0.09 Å, which is averaged out in the structure that is given.", "Spin–orbit coupling takes the ground state's density of states at the Fermi level from 0.25 to 0.33 per eV per atom."]}, "run_times": {"this_property": ["r²SCAN relaxation in a fixed cell, 5 runs (36 atoms, 245 k-points, spin-polarised): from 53 s (1 step) to 2.2 min (6 steps) on 16 vCPUs (AMD EPYC), summing to 8.1 min."]}}